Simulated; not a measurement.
{"formula": "CaCrO4", "space_group": "I4_1/amd", "property": "Seebeck coefficient against doping and temperature", "of": {"carriers": "electrons"}, "method": {"name": "Boltzmann equation at a constant relaxation time, on HSE06's bands with spin–orbit coupling, as our own script fitted them to its levels and r²SCAN's", "program": "The DFT code and BoltzTraP2 26.3.1"}, "notes": ["BoltzTraP2 interpolated the bands from 71 k-points that symmetry leaves distinct, and misses further points near the edges by about 1 meV.", "Each mass is that of one parabolic band with as many electrons and the same conductivity or Seebeck coefficient.", "The values without an axis are for grains of all orientations side by side.", "While one sign of carrier conducts, the coefficient depends on how the relaxation time changes with energy, and not on its length. The second set of values has scattering in proportion to the density of states, which in doped crystals missed measurements by more, nearly always falling short, and sometimes had the wrong sign.", "The highest power factor is sought among the dopings of 10¹⁷ to 10²¹ per cm³ that give the coefficient the carriers' own sign, and leave the Fermi level within 0.5 eV of the gap.", "Doping only moves the Fermi level in the static crystal's bands, which is crude at 10²¹ per cm³. Phonon drag and polarons are left out, and whether the crystal can be so doped or so heated isn't calculated.", "The remaining notes are on the crystal's structure and ground state.", "In a chromate or an alkali metal's vanadate, the gap in r²SCAN can be too wide, as four were by 15 to 23% in our tests."], "caution": "Some of these results are doubtful; see the notes after them.", "values": {"net_doping_per_cm3": [1e+18, 1e+19, 1e+20, 1e+21], "seebeck_coefficient_microvolt_per_K": {"300 K": [-529, -333, -152, -42], "600 K": [-622, -424, -232, -82], "900 K": [-679, -481, -287, -119]}, "seebeck_coefficient_with_scattering_by_density_of_states_microvolt_per_K": {"300 K": [-476, -281, -109, -16], "600 K": [-566, -368, -179, -34], "900 K": [-618, -420, -226, -56]}, "seebeck_coefficient_by_axis_microvolt_per_K": {"a": {"300 K": [-530, -333, -152, -43], "600 K": [-623, -425, -233, -84], "900 K": [-680, -482, -288, -121]}, "c": {"300 K": [-529, -332, -151, -41], "600 K": [-620, -423, -231, -80], "900 K": [-677, -479, -285, -117]}}, "conductivity_over_relaxation_time_1e18_per_ohm_m_s": {"300 K": [0.02, 0.2, 2.0, 16], "600 K": [0.019, 0.19, 1.8, 15], "900 K": [0.016, 0.16, 1.6, 13]}, "conductivity_over_relaxation_time_by_axis_1e18_per_ohm_m_s": {"a": {"300 K": [0.02, 0.2, 1.9, 16], "600 K": [0.018, 0.18, 1.8, 15], "900 K": [0.016, 0.16, 1.6, 13]}, "c": {"300 K": [0.022, 0.22, 2.1, 17], "600 K": [0.02, 0.2, 1.9, 16], "900 K": [0.017, 0.17, 1.7, 13]}}, "fermi_level_above_the_conduction_band_bottom_eV": {"300 K": [-0.1, -0.03, 0.05, 0.24], "600 K": [-0.25, -0.13, 0.01, 0.22], "900 K": [-0.42, -0.25, -0.06, 0.19]}, "conductivity_mass_in_electron_masses": {"300 K": [1.4, 1.4, 1.4, 1.8], "600 K": [1.5, 1.5, 1.5, 1.9], "900 K": [1.7, 1.7, 1.8, 2.2]}, "seebeck_mass_in_electron_masses": {"300 K": [1.3, 1.3, 1.3, 1.4], "600 K": [1.4, 1.4, 1.4, 1.4], "900 K": [1.4, 1.4, 1.4, 1.5]}, "highest_power_factor_over_relaxation_time_1e10_W_per_m_K2_s": {"300 K": 4.6, "600 K": 12, "900 K": 19}, "doping_at_that_power_factor_per_cm3": {"300 K": 1e+20, "600 K": 4e+20, "900 K": 6e+20}, "seebeck_coefficient_at_that_power_factor_microvolt_per_K": {"300 K": -136, "600 K": -140, "900 K": -155}, "gap_of_these_bands_eV": 3.7}, "structure": {"origin_choice": 2, "cell": {"a": 7.23, "c": 6.254}, "sites": [["Ca", "4a", 0, 0.75, 0.125], ["Cr", "4b", 0, 0.25, 0.375], ["O", "16h", 0, 0.0702, 0.2154]], "relaxed_in": "r²SCAN", "starting_structure": "a measured one from the Crystallography Open Database"}, "ground_state": {"method": "r²SCAN", "program": "dft", "energy_above_hull_meV_per_atom": 0, "magnetic_order": "none"}, "notes_on_the_results": {"notes": ["The bands are r²SCAN's, corrected by a fit to HSE06's own levels at 40 k-points. Near the edges the fit misses a point that is left out of it by about 1 meV, on average.", "The bands have a gap of 3.70 eV, against a gap of 2.60 eV in r²SCAN with spin–orbit coupling.", "Within 0.3 eV of their bottom, the conduction bands have minima at Γ (one valley)."], "on_the_method": {"known_error": "In our only tests with gaps over 1 eV in r²SCAN, on three oxides and TiCoSb, whose gaps reach 2.2 eV, it fell short of all 14 measured coefficients, typically by a third."}}, "run_times": {"this_property": ["r²SCAN+SOC single point with band energies, 2 runs (12 atoms, 4×4×4 k-mesh): 13 s (bands at 36 k-points) and 18 s (bands at 65 k-points) on 16 vCPUs (AMD EPYC).", "r²SCAN+SOC single point with band energies (12 atoms, 4×4×4 k-mesh, bands at 6 k-points): 18 s on 4 vCPUs (AMD EPYC).", "Gaussian-process model of a hybrid's correction to the bands, 3 runs: 1 s each on 4 vCPUs (AMD EPYC), summing to 3 s.", "HSE06+SOC single point with band energies, 2 runs (12 atoms, 3×3×3 k-mesh, light settings): 63 s (bands at 15 k-points) and 1.9 min (bands at 19 k-points) on 16 vCPUs (AMD EPYC).", "BoltzTraP2, band interpolation and Boltzmann transport (12 atoms, 12 bands, 71 irreducible k-points): 11 s on 4 vCPUs (AMD EPYC).", "BoltzTraP2, band interpolation and search for valleys (12 atoms, 12 bands, 71 irreducible k-points): 4 s on 4 vCPUs (AMD EPYC).", "Together these used 57 vCPU-minutes."]}}